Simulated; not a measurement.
{"formula": "LaFe4Sb12", "space_group": "Im-3", "property": "the elastic constants, and the bulk, shear and Young's moduli", "method": {"name": "small strains, starting from the crystal as relaxed in AM05", "program": "VASP 6.6.1", "run_in": "AM05", "as_run": ["VASP strained the relaxed crystal, in AM05."], "in_general": "The cell is strained slightly along each independent direction, its atoms are relaxed, and the elastic constants are read from the stresses, in the ground state's own method and magnetic order. The moduli are Hill's means for a dense polycrystal at 0 K. They say how a perfect crystal gives at first, and nothing of when it yields or breaks. Our DFT code, VASP or ABINIT gives the forces and stresses, and our own scripts fit the constants to them. Outside our DFT code they also relax the atoms, and they correct VASP's stress for its cutoff."}, "notes": ["VASP strained the relaxed crystal, in AM05."], "values": {"bulk_modulus_in_GPa": 98, "shear_modulus_in_GPa": 62, "Young's_modulus_in_GPa": 153}, "structure": {"cell": {"a": 9.037}, "sites": [["La", "2a", 0, 0, 0], ["Fe", "8c", 0.25, 0.25, 0.25], ["Sb", "24g", 0, 0.1636, 0.3354]], "relaxed_in": "AM05", "starting_structure": "a calculated one from the Materials Project"}, "notes_on_the_results": {"notes": ["Elastic constants in GPa (atoms relaxed under strains of about 2%): C₁₁ = 214, C₁₂ = 39.3, C₄₄ = 48.6.", "A polycrystal, by Hill's mean: bulk modulus 97.7 GPa, shear modulus 61.6 GPa, Young's modulus 153 GPa, Poisson's ratio 0.24."]}, "run_times": {"this_calculation": ["The learned potential PET-OMat, finite-difference Hessian to precondition DFT's relaxation, 4 runs (17 atoms): 9 to 13 s each on 4 vCPUs (AMD EPYC), summing to 47 s.", "VASP, AM05 relaxation in a fixed cell for the elastic constants, 4 runs (17 atoms, 8×8×8 k-mesh, spin-polarised): from 21 min (2 steps) to 5.2 h (4 steps) on 32 vCPUs, summing to 10 h.", "Together these used 332 vCPU-hours."]}}